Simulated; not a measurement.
{"formula": "TlPd(SO4)2", "space_group": "P-1", "property": "orbital make-up of the electronic states", "method": {"name": "r²SCAN, with Löwdin's projections of the states", "program": "our DFT code", "known_error": "In our tests on 61 crystals, our DFT code and VASP agreed within 0.05 eV on a centre and 1 point on a share nine times in ten, but another choice of orbitals often changes a share by 10 to 60% of itself, and typically moves a centre by 0.1 eV, or by 0.3 for an early metal's d and 0.7 for a metal's p."}, "notes": ["Our DFT code projects the states on free atoms' orbitals, made orthogonal by Löwdin's method, and our own script averages over energy, so counts and shares are approximate.", "A shell's centre is the mean energy of the middle 80% of its filled states, over all its element's atoms, and its marks are the means around their 10% and 90% points. Its count includes its share of the bonds, so a formally empty shell has one too.", "What a shell has below the lowest energy that is counted, as in the 2s bands of N, O and F, is left out, so its count can be short.", "Energies are from the valence-band top, and states are counted down to −12 eV, or −17 for Tl 6s. A shell may have gaps between its marks, so its centre is a mean and needn't be a level. Weight in a distant band can pull a mark far out, and the centre too.", "The shares of the highest filled and the lowest empty state are means over any states that are degenerate with them. Those within 0.3 eV can differ, since a flatter band nearby can outweigh that state.", "The rest of the states lies in shells that aren't named, such as most elements' outer s, or in no orbital, as between the atoms. Most metals' empty p shells aren't projected on, so their neighbours' counts and shares take in part of that weight.", "These states are calculated without spin–orbit coupling, which would split Tl 6p.", "The remaining notes are on the crystal's structure and ground state.", "r²SCAN can choose the wrong magnetic order, or give one to a crystal that really has none."], "caution": "The crystal's structure or ground state is in some doubt; see the notes after the results.", "structure": {"cell": {"a": 4.715, "b": 4.839, "c": 8.842, "alpha": 76.32, "beta": 74.77, "gamma": 61.04}, "sites": [["Tl", "1a", 0, 0, 0], ["Pd", "1h", 0.5, 0.5, 0.5], ["S", "2i", 0.2221, 0.248, 0.2923], ["O", "2i", 0.0977, 0.4815, 0.647], ["O", "2i", 0.2097, 0.9418, 0.3427], ["O", "2i", 0.2849, 0.315, 0.1203], ["O", "2i", 0.4966, 0.2375, 0.3537]], "relaxed_in": "r²SCAN", "starting_structure": "a calculated one from the Alexandria database"}, "values": {"filled_shells": {"Tl 6s": {"electrons_per_atom": 2.0, "centre_eV": -2.36, "lower_mark_eV": -4.7, "upper_mark_eV": -0.7}, "Tl 6p": {"electrons_per_atom": 0.4, "centre_eV": -4.04, "lower_mark_eV": -8.2, "upper_mark_eV": -1.6}, "Pd 4d": {"electrons_per_atom": 8.1, "centre_eV": -2.88, "lower_mark_eV": -6.5, "upper_mark_eV": -0.7}, "S 3p": {"electrons_per_atom": 1.2, "centre_eV": -6.84, "lower_mark_eV": -8.2, "upper_mark_eV": -3.6}, "O 2p": {"electrons_per_atom": 4.8, "centre_eV": -3.71, "lower_mark_eV": -7.9, "upper_mark_eV": -1.0}}, "shares_within_0.3_eV_of_the_valence_band_top_percent": {"O 2p": 58, "Pd 4d": 35, "Tl 6s": 1, "S 3p": 1, "the rest": 5}, "shares_within_0.3_eV_of_the_conduction_band_bottom_percent": {"Pd 4d": 53, "O 2p": 37, "S 3p": 1, "the rest": 8}, "shares_of_the_highest_filled_state_percent": {"O 2p": 59, "Pd 4d": 35, "Tl 6s": 1, "the rest": 5}, "shares_of_the_lowest_empty_state_percent": {"Pd 4d": 47, "O 2p": 41, "S 3p": 2, "Tl 6p": 1, "the rest": 10}}, "ground_state": {"method": "r²SCAN", "program": "our DFT code", "energy_above_hull_meV_per_atom": 17, "magnetic_order": "antiferromagnetic"}, "notes_on_the_results": {"notes": ["The remaining notes are on the crystal's structure and ground state.", "The crystal's relaxation began in space group R-3 with 12 atoms in the primitive cell, and didn't keep that symmetry.", "Without a U, the gap in r²SCAN of a compound with moments on an open d shell can be several times too narrow."]}, "run_times": {"this_property": ["Our DFT code, r²SCAN single point with density of states (24 atoms, 54 k-points, 588-point k-mesh for the density of states, spin-polarised): 43 s on 16 vCPUs (AMD EPYC)."]}}